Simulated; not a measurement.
{"formula": "Cs2MoO2S2", "space_group": "P2_1/c", "property": "large polarons", "method": {"name": "r²SCAN+rVV10, by Fröhlich's model and Feynman's solution of it, from the band masses, the Born charges and the vibrations at Γ, with the response to a field in r²SCAN", "program": "dft", "known_error": "In our tests on six simple semiconductors and halides, the electrons' coupling lay within 20% of the value that follows from measurements in five (listed by Devreese, arXiv:cond-mat/0004497) and was half of it in CuCl (whose measured phonon we took from memory), and holes, edges of d or f bands and compounds of Pb, Bi or Po weren't tested."}, "notes": ["Masses are in electron masses, at the polar phonons' energy from each band edge, and α is the Fröhlich coupling. The model leaves out short-range forces, which can trap a carrier whatever its α.", "Here k is in the reciprocal vectors of the cell that is given.", "The remaining notes are on the crystal's structure and ground state.", "The gap in r²SCAN+rVV10 is typically 20 to 30% too narrow, by our tests."], "values": {"electron_frohlich_coupling": 8.89, "electron_polaron_binding_meV": null, "electron_polaron_mass_m_e": null, "hole_frohlich_coupling": 8.6, "hole_polaron_binding_meV": null, "hole_polaron_mass_m_e": null, "mean_longitudinal_polar_phonon_meV": 20}, "structure": {"cell": {"a": 7.014, "b": 8.845, "c": 14.189, "beta": 116.24}, "sites": [["Cs", "4e", 0.1563, 0.1953, 0.4495], ["Cs", "4e", 0.3418, 0.52, 0.6968], ["Mo", "4e", 0.2222, 0.7189, 0.4131], ["O", "4e", 0.151, 0.5411, 0.4396], ["O", "4e", 0.408, 0.7088, 0.3626], ["S", "4e", 0.0667, 0.1578, 0.6972], ["S", "4e", 0.366, 0.6544, 0.0638]], "relaxed_in": "r²SCAN+rVV10", "starting_structure": "a calculated one from the Materials Cloud three-dimensional crystals database, as copied in the data set Massive Atomic Diversity"}, "ground_state": {"method": "r²SCAN+rVV10", "program": "dft", "energy_above_hull_meV_per_atom": 7, "magnetic_order": "none"}, "notes_on_the_results": {"notes": ["ε∞ is 3.27 and ε₀ is 6.14, and 1/ε∞ − 1/ε₀, as a mean over directions, is 0.143. The longitudinal polar modes that screen most lie between 11 and 62 meV. One mean stands for them only roughly.", "Electrons, at the zone-boundary point k = (0.5, 0, 0): the conductivity mass is 3.7, and α uses ⟨√m⟩² = 4.6. Summed over the polar modes, α is 8.89, and with a mean phonon of 19 meV the length √(ħ/2mω) is 6.6 Å. The polaron is bound by 219 meV, and its mass is 860. With the band's anisotropy, the coupling is taken to add to the polaron's mass as α = 11.54 would in a round band. By direction and band, the masses run from about 2.0 to 16 or more, so one mass stands for them only roughly. The polaron's binding and mass count as no value, since so strongly coupled a carrier may well trap itself and hop, which a large polaron's model doesn't describe.", "Holes, at Γ: the conductivity mass is 3.7, and α uses ⟨√m⟩² = 4.4. Summed over the polar modes, α is 8.60, and with a mean phonon of 20 meV the length √(ħ/2mω) is 6.7 Å. The polaron is bound by 210 meV, and its mass is 460. With the band's anisotropy, the coupling is taken to add to the polaron's mass as α = 10.20 would in a round band. By direction and band, the masses run from about 1.8 to 9.8 or more, so one mass stands for them only roughly. The polaron's binding and mass count as no value, since so strongly coupled a carrier may well trap itself and hop, which a large polaron's model doesn't describe. At 0.50 Å⁻¹ from this edge the band is still within 0.03 eV of it, where even the heaviest fitted mass would put it 0.10 eV away. So the band is flatter along that way than the model takes it to be, or has another valley there, and these carriers' values are rough.", "The remaining notes are on the crystal's structure and ground state.", "The crystal lies 7 meV per atom above another structure of this formula, one from the Materials Project in space group C2/c."]}, "run_times": {"this_property": ["r²SCAN+rVV10 finite-difference Γ-point phonons with their ground state (28 atoms, 24 k-points): 5.6 min on 16 vCPUs (AMD EPYC).", "r²SCAN DFPT permittivity and Born charges with their ground state (28 atoms, 24 k-points, further k-points of its own for the field's response): 21 s on 16 vCPUs (AMD EPYC).", "r²SCAN+rVV10 single point with band energies, 5 runs (28 atoms, 18 k-points): from 5 s (bands at 1 k-point) to 56 s (bands at 105 k-points) on 16 vCPUs, summing to 2.2 min.", "Together these used 2.2 vCPU-hours."]}}